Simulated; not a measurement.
{"material": "amorphous Si₆₈Y₂₄Sr₈ oxide", "family": "silicate glasses and oxynitrides", "design": {"base": "Si", "second": "Y", "second_percent": 24, "third": "Sr", "third_percent": 8, "fourth": null, "fourth_percent": 0, "nitrogen": 0}, "nominal_atomic_percent": {"O": 64.29, "Si": 24.29, "Sr": 2.86, "Y": 8.57}, "method": "One cell of this glass, which learned potentials quenched from the melt and DFT then relaxed. One cell's values scatter about the glass's. Springs kept the hot anions from pairing. So fast a quench leaves more disorder than a real glass has, and the composition may really crystallise or unmix. VASP then calculated the cells in r²SCAN+rVV10 at one k-point, without spin. A cell counts as relaxed if no force is over 0.15 eV/Å. A learned potential proposes how the ions follow a strain or a field, and directions in which it slides are pinned. That can leave one cell's modulus a fifth too high. The moduli are Voigt's averages, an upper bound. Neighbours are counted within 1.32 times the cation's usual distance to its three nearest anions, and their means are over the cations. The mean bond length averages each kind of bond's median. The formation energy is from the elements' crystals and molecules, whose runs had their own cutoff and k-meshes, with no correction. The electrons' responses are plain r²SCAN's. The spectrum is of independent electrons on a finer mesh, with the empty bands raised by HSE06's shift. Tauc's line is fitted where α is 30,000 to 200,000 per cm, and no gap is given where it ends well below the cells' lowest transitions. The index is at 633 nm, from ε∞ in a finite field, with that spectrum's dispersion.", "check_against_measurements": {"summary": "Against measurements on dense films and bulk glasses of oxides and oxynitrides, this method's mean error, and its root-mean-square error in a change, were: density 1% low and 5% (45 cases); Young's modulus 18% low and 21% (29 cases); index 1% high and 3% (34 cases); dielectric constant κ 3% low and 37% (76 cases); Tauc gap 13% low and 23% (31 cases, and 1 with no value). Over amorphous materials of all sorts, they were 1% high and 2% for 50 bond lengths, and 1% high and 13% for 53 coordination numbers. No formation energy or thermal conductivity was compared.", "properties": {"density": {"bar": "met", "least_change_taken_as_resolved": "12%"}, "Young's modulus": {"bar": "missed, with an error in a change of 21% (23% among films), against a bar of 11% and 64% for predicting no change", "least_change_taken_as_resolved": "26%"}, "refractive index": {"bar": "missed, with an error in a change of 4.1% among films, against a bar of 3.5% and 19% for predicting no change", "least_change_taken_as_resolved": "7%"}, "dielectric constant κ": {"bar": "missed, with an error in a change of 37% (45% among films), against a bar of 15% and 90% for predicting no change", "least_change_taken_as_resolved": "45%"}, "Tauc gap": {"bar": "missed, with an error in a change of 23%, against a bar of 9% and 39% for predicting no change", "least_change_taken_as_resolved": "26%"}, "mean bond length": {"bar": "missed, with an error in a change of 2.7% among films, against a bar of 2% and 22% for predicting no change", "least_change_taken_as_resolved": "4%"}, "mean coordination number": {"bar": "missed, with an error in a change of 13% (15% among films), against a bar of 10% and 69% for predicting no change", "least_change_taken_as_resolved": "17%"}}}, "atoms_in_the_cell": {"O": 63, "Si": 24, "Sr": 3, "Y": 8}, "density_g_per_cm3": 3.233, "youngs_modulus_gpa": 78.493, "mean_coordination": 4.8, "mean_bond_length_angstrom": 1.951, "formation_energy_ev_per_atom": -3.231, "static_dielectric_constant": 7.249, "refractive_index": 1.628, "tauc_gap_ev": 6.696, "bulk_modulus_gpa": 58.545, "shear_modulus_gpa": 30.744, "electronic_dielectric_constant": 2.611, "hse06_gap_between_levels_at_gamma_ev": 5.805, "failures": [], "structure_from_the_learned_potential": {"cubic_cell_side_angstrom": 11.132, "positions_angstrom": {"O": [[10.125, 11.036, 6.984], [7.191, 3.614, 2.334], [9.854, 7.628, 9.785], [10.258, 0.815, 4.467], [0.227, 7.869, 3.098], [2.359, 7.714, 9.789], [7.149, 9.876, 0.408], [2.531, 4.26, 1.446], [4.505, 7.057, 4.675], [8.688, 9.758, 8.745], [8.975, 3.249, 4.324], [7.091, 3.05, 10.862], [7.587, 0.702, 7.773], [9.271, 3.806, 0.777], [4.197, 10.985, 5.728], [2.714, 4.345, 4.09], [1.1, 2.723, 2.896], [5.699, 10.276, 9.47], [5.13, 2.201, 6.588], [7.001, 5.531, 0.578], [0.422, 2.658, 0.283], [4.679, 10.899, 0.708], [8.006, 9.77, 6.134], [2.996, 9.74, 8.142], [6.409, 7.23, 2.802], [6.585, 2.182, 4.392], [1.086, 7.842, 7.702], [7.271, 7.554, 9.55], [3.808, 7.09, 7.771], [2.025, 6.747, 5.243], [0.117, 9.646, 5.001], [2.42, 9.75, 1.381], [2.4, 1.201, 1.159], [9.505, 5.427, 5.65], [5.232, 4.34, 5.074], [7.416, 3.761, 6.362], [9.852, 3.187, 6.925], [3.732, 0.168, 3.173], [3.926, 5.835, 0.032], [4.537, 3.298, 0.109], [2.429, 4.083, 9.802], [3.022, 1.558, 8.697], [0.783, 2.641, 8.371], [1.282, 0.67, 6.13], [9.53, 9.933, 2.946], [8.453, 1.28, 2.639], [9.455, 6.803, 1.722], [2.995, 6.862, 2.701], [0.421, 5.291, 2.825], [10.972, 0.681, 1.906], [9.398, 7.964, 4.787], [5.521, 4.535, 9.118], [9.474, 1.57, 10.245], [8.849, 7.593, 7.306], [5.69, 1.775, 9.356], [2.904, 9.098, 4.297], [5.491, 9.406, 4.007], [5.054, 8.271, 0.071], [10.215, 4.088, 9.576], [6.858, 7.54, 5.434], [2.792, 3.764, 7.158], [0.304, 5.238, 7.716], [0.799, 6.748, 0.689]], "Si": [[11.011, 6.622, 2.019], [5.599, 9.801, 11.009], [8.229, 8.186, 5.91], [10.382, 8.894, 3.853], [11.076, 0.036, 5.628], [7.819, 2.565, 3.434], [1.687, 4.269, 2.864], [2.39, 3.013, 8.509], [5.875, 7.844, 4.169], [2.623, 8.185, 8.23], [2.948, 7.5, 4.154], [9.789, 0.427, 2.968], [3.305, 4.35, 0.025], [10.079, 2.943, 10.774], [8.926, 3.965, 5.801], [10.804, 3.787, 8.062], [5.664, 3.216, 10.017], [8.568, 10.681, 7.36], [7.68, 4.108, 0.835], [0.955, 1.809, 1.554], [4.105, 10.21, 4.366], [8.629, 8.104, 8.896], [3.311, 11.036, 1.584], [6.08, 3.096, 5.699]], "Sr": [[4.981, 5.096, 2.678], [3.018, 2.019, 5.143], [1.075, 0.09, 8.573]], "Y": [[0.492, 6.503, 9.622], [7.498, 0.651, 9.988], [4.737, 0.375, 7.857], [11.128, 6.734, 6.101], [7.631, 7.617, 0.951], [3.651, 5.409, 6.142], [2.857, 7.786, 0.771], [5.25, 6.627, 9.537]]}}, "structure_relaxed_by_dft": {"cubic_cell_side_angstrom": 11.091, "positions_angstrom": {"O": [[10.089, 11.008, 6.953], [7.129, 3.588, 2.322], [9.845, 7.605, 9.759], [10.222, 0.813, 4.428], [0.252, 7.835, 3.08], [2.412, 7.639, 9.744], [7.141, 9.85, 0.41], [2.512, 4.236, 1.459], [4.487, 7.035, 4.655], [8.652, 9.726, 8.707], [8.927, 3.239, 4.289], [7.071, 3.053, 10.807], [7.551, 0.715, 7.741], [9.233, 3.81, 0.794], [4.187, 10.951, 5.713], [2.703, 4.335, 4.097], [1.092, 2.696, 2.909], [5.683, 10.202, 9.422], [5.093, 2.209, 6.591], [6.956, 5.522, 0.575], [0.428, 2.7, 0.294], [4.67, 10.868, 0.697], [7.98, 9.739, 6.093], [2.996, 9.707, 8.12], [6.397, 7.2, 2.792], [6.55, 2.142, 4.396], [1.086, 7.816, 7.686], [7.252, 7.521, 9.51], [3.816, 7.066, 7.704], [2.014, 6.73, 5.234], [0.115, 9.609, 4.981], [2.406, 9.72, 1.384], [2.395, 1.214, 1.135], [9.466, 5.418, 5.623], [5.216, 4.323, 5.04], [7.387, 3.753, 6.346], [9.817, 3.157, 6.875], [3.73, 0.192, 3.155], [3.932, 5.807, 0.072], [4.512, 3.268, 0.116], [2.404, 4.088, 9.775], [3.001, 1.549, 8.697], [0.761, 2.624, 8.36], [1.287, 0.674, 6.113], [9.495, 9.885, 2.908], [8.401, 1.264, 2.608], [9.414, 6.781, 1.733], [2.97, 6.826, 2.691], [0.399, 5.256, 2.827], [10.923, 0.679, 1.858], [9.358, 7.929, 4.743], [5.462, 4.512, 9.077], [9.452, 1.567, 10.221], [8.85, 7.574, 7.274], [5.668, 1.745, 9.336], [2.896, 9.078, 4.27], [5.482, 9.38, 3.982], [5.054, 8.234, 0.109], [10.146, 4.089, 9.53], [6.832, 7.504, 5.428], [2.763, 3.741, 7.133], [0.302, 5.213, 7.675], [0.801, 6.705, 0.68]], "Si": [[10.971, 6.588, 2.012], [5.589, 9.763, 10.971], [8.21, 8.153, 5.882], [10.352, 8.858, 3.822], [11.038, 0.045, 5.599], [7.766, 2.539, 3.418], [1.672, 4.247, 2.876], [2.369, 3.0, 8.492], [5.858, 7.816, 4.156], [2.633, 8.149, 8.189], [2.93, 7.478, 4.139], [9.745, 0.422, 2.931], [3.288, 4.331, 0.042], [10.039, 2.954, 10.741], [8.889, 3.953, 5.765], [10.747, 3.768, 8.024], [5.633, 3.193, 9.978], [8.533, 10.652, 7.324], [7.64, 4.102, 0.837], [0.952, 1.814, 1.543], [4.1, 10.189, 4.344], [8.616, 8.072, 8.867], [3.303, 11.01, 1.571], [6.053, 3.081, 5.69]], "Sr": [[4.965, 5.086, 2.653], [3.01, 2.021, 5.131], [1.067, 0.075, 8.546]], "Y": [[0.512, 6.454, 9.582], [7.486, 0.647, 9.958], [4.718, 0.365, 7.837], [11.081, 6.725, 6.078], [7.606, 7.602, 0.945], [3.636, 5.374, 6.117], [2.852, 7.759, 0.771], [5.224, 6.606, 9.51]]}}, "run_times": ["melt and quench on the learned potential PET-MAD-S 1.6 (with VASP's single points, to correct its pressure), 6 runs (98 to 101 atoms): 3,985 to 6,358 s each on 4 vCPUs (AMD EPYC, Intel Xeon).", "r²SCAN+rVV10 relaxation in VASP, 6 runs (98 to 101 atoms): 457 to 1,000 s each on 16 vCPUs (AMD EPYC).", "r²SCAN response to a field in VASP, 4 runs (98 to 101 atoms): 1,630 to 2,625 s each on 16 vCPUs (AMD EPYC).", "r²SCAN+rVV10 force constants in VASP, 4 runs (98 to 101 atoms): 427 to 817 s each on 16 vCPUs (AMD EPYC, Intel Xeon).", "r²SCAN+rVV10 elastic constants in VASP, 6 runs (98 to 101 atoms): 769 to 1,389 s each on 16 vCPUs (AMD EPYC, Intel Xeon).", "HSE06 levels in VASP, 4 runs (98 to 101 atoms): 196 to 261 s each on 16 vCPUs (AMD EPYC, Intel Xeon).", "r²SCAN optical spectrum in VASP, 4 runs (98 to 101 atoms): 374 to 910 s each on 16 vCPUs (AMD EPYC, Intel Xeon)."]}